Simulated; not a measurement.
{"formula": "Sr2YAlS5", "space_group": "Cmc2_1", "property": "electric field gradients and quadrupole couplings", "method": {"name": "r²SCAN", "program": "dft", "known_error": "In our tests on 74 crystals, 83 quadrupole couplings of various elements lay typically 10% from the measured ones, and within 25% four times in five, though small ones can be far off."}, "notes": ["The gradients are for atoms at rest. Vzz is the tensor's principal value of largest size. A coupling is the size of eQVzz/h, for the isotope's tabulated quadrupole moment Q (Stone, IAEA, INDC(NDS)-0833, 2021). A site's number counts its element's sites in the structure's order.", "The remaining notes are on the crystal's structure and ground state.", "The gap in r²SCAN is typically 20 to 30% too narrow, by our tests."], "caution": "Some of these results are doubtful; see the notes after them.", "values": {"sites": {"Sr1": {"Vzz_1e21_V_per_m2": -3.23, "asymmetry": 0.91, "isotope": "87Sr", "quadrupole_coupling_size_MHz": 23.9, "highest_NQR_line_MHz": 3.69}, "Sr2": {"Vzz_1e21_V_per_m2": -3.34, "asymmetry": 0.87, "isotope": "87Sr", "quadrupole_coupling_size_MHz": 24.6, "highest_NQR_line_MHz": 3.85}, "Y": {"Vzz_1e21_V_per_m2": 1.08, "asymmetry": 0.72}, "Al": {"Vzz_1e21_V_per_m2": -1.71, "asymmetry": 0.65, "Vzz_axis": "towards a neighbouring S", "isotope": "27Al", "quadrupole_coupling_size_MHz": 6.07, "highest_NQR_line_MHz": 1.7}, "S1": {"Vzz_1e21_V_per_m2": 7.96, "asymmetry": 0.27, "isotope": "33S", "quadrupole_coupling_size_MHz": 13.4, "highest_NQR_line_MHz": 6.76}, "S2": {"Vzz_1e21_V_per_m2": -0.62, "asymmetry": 0.33, "isotope": "33S", "quadrupole_coupling_size_MHz": 1.04, "highest_NQR_line_MHz": 0.531}, "S3": {"Vzz_1e21_V_per_m2": 3.85, "asymmetry": 0.07, "isotope": "33S", "quadrupole_coupling_size_MHz": 6.45, "highest_NQR_line_MHz": 3.23}, "S4": {"Vzz_1e21_V_per_m2": 1.87, "asymmetry": 0.3, "isotope": "33S", "quadrupole_coupling_size_MHz": 3.13, "highest_NQR_line_MHz": 1.59}, "S5": {"Vzz_1e21_V_per_m2": 4.95, "asymmetry": 0.15, "isotope": "33S", "quadrupole_coupling_size_MHz": 8.31, "highest_NQR_line_MHz": 4.17}}}, "structure": {"cell": {"a": 3.943, "b": 17.657, "c": 12.423}, "sites": [["Sr", "4a", 0, 0.1146, 0], ["Sr", "4a", 0, 0.1262, 0.3548], ["Y", "4a", 0, 0.2066, 0.6523], ["Al", "4a", 0, 0.4437, 0.253], ["S", "4a", 0, 0.0427, 0.6549], ["S", "4a", 0, 0.2935, 0.0056], ["S", "4a", 0, 0.3196, 0.3066], ["S", "4a", 0, 0.3547, 0.6745], ["S", "4a", 0, 0.4975, 0.9086]], "relaxed_in": "r²SCAN", "starting_structure": "a calculated one from the Alexandria database"}, "ground_state": {"method": "r²SCAN", "program": "dft", "energy_above_hull_meV_per_atom": 20, "magnetic_order": "none"}, "notes_on_the_results": {"notes": ["By Löwdin's projections, Al's p orbital along the axis of Vzz holds 0.56 electrons, and the two across it 0.54 each on average. These counts move charge from anions to cations, so they compare only between sites with like neighbours, and to about 0.03 electron. In our tests an imbalance of under 0.2 electron followed the gradient poorly.", "Where the asymmetry is near 1, Vzz's sign and axis say little."]}, "run_times": {"this_property": ["r²SCAN single point with electric field gradients (18 atoms, 120 k-points): 35 s on 4 vCPUs (AMD EPYC).", "r²SCAN single point (18 atoms, 120 k-points): 39 s on 4 vCPUs (AMD EPYC).", "Together these used 4.9 vCPU-minutes."]}}